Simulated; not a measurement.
{"material": "amorphous Be₀.₈Al₀.₂O₁.₁ on 4H-SiC", "family": "amorphous insulators on GaN and silicon carbide", "design": {"channel": "4H-SiC", "host": "Be", "guest": "Al", "share": 0.2, "nitrogen": 0}, "what": "one cell of amorphous Be₀.₈Al₀.₂O₁.₁", "formula": "Al14Be56O77", "method": "Quenched from the melt with the learned potential PET-MAD, which also gave the vibrations, and relaxed with its cell in r²SCAN (our DFT code). The gap with vibrations is from one snapshot, so its difference from the gap at rest is noisy. A gap is at Γ. It passes over one filled level for every 20 anions, and up to as many empty ones that are spread over fewer than ten atoms. The optical permittivity is from r²SCAN in VASP.", "check_against_measurements": {"summary": "Barriers for holes were compared with 18 photoemission values from three groups, mostly of simple oxides on GaN. A change of insulator within one group's values was 0.63 eV off, against 1.03 eV for predicting no change, but among the metal oxides alone it was hardly better than predicting no change. Barriers for electrons failed the same check (1.6 eV off, no better than no change), and oxynitrides, the interface's own dipole and the other properties are unchecked.", "properties": {"barrier for holes": {"bar": "missed, with an error in a change of 0.63 eV, where 0.5 was allowed and predicting no change gives 1.03", "least_change_taken_as_resolved": "0.65 eV"}}, "failed": {"barrier for electrons": "an error in a change of 1.63 eV, against a bar of 0.50 and 1.60 for predicting no change"}}, "known_limit": "Against 12 measured cases on GaN and SiC, ten of this method's conduction edges were within about 0.8 eV, as often high as low. MgO's was about 3 eV too low, and that of an oxide of Al and Ti 1.5 eV too high. So a change in the barrier for electrons between insulators was no better than predicting none.", "caveats": ["By our own rule, a cell is partly crystallised if its cations' strongest Bragg peak is over half a perfect crystal's. Glassy ones have 0.15 to 0.4 of it, and some lie between.", "The hybrid's gaps of these glasses can miss those of real films by about 2 eV either way. Silica's is 9.9 eV against a measured 8.9 (Afanas'ev and Stesmans, 2000), and MgO's barriers on GaN are 2.3 eV for holes and 0.1 for electrons, against a measured 1.2 and 2.8 (Supardan and colleagues, 2019)."], "quench_ps": 15.3, "partly_crystallised": false, "density_g_cm3": 2.469, "optical_permittivity_zz": 2.599, "gap_ev": {"r2scan": 4.972, "hse06": 6.101, "dielectric_dependent_pbe0": 8.196, "dielectric_dependent_pbe0_with_vibrations": 8.062}, "cations": {"Al": {"anions_around": 4.071, "median_bond_angstrom": 1.775}, "Be": {"anions_around": 3.571, "median_bond_angstrom": 1.608}}, "largest_force_left_ev_angstrom": 0.027, "structure_from_learned_potential": {"lattice_angstrom": [[11.256, 0.0, 0.0], [0.0, 11.256, 0.0], [0.0, 0.0, 11.256]], "sites_fractional": [["O", 0.4924, 0.3498, 0.6011], ["O", 0.3226, 0.6363, 0.971], ["Be", 0.583, 0.9697, 0.9394], ["O", 0.6773, 0.4366, 0.7779], ["O", 0.1777, 0.8203, 0.5232], ["O", 0.9132, 0.3439, 0.8582], ["Al", 0.9807, 0.2794, 0.505], ["Be", 0.0973, 0.0839, 0.3414], ["Be", 0.0447, 0.7977, 0.5858], ["Be", 0.4745, 0.0448, 0.5205], ["Be", 0.0974, 0.3786, 0.0759], ["O", 0.5138, 0.6469, 0.7743], ["O", 0.0321, 0.0577, 0.2269], ["O", 0.1055, 0.2985, 0.9452], ["Be", 0.3827, 0.7008, 0.7045], ["Be", 0.4505, 0.1683, 0.3004], ["O", 0.024, 0.9034, 0.692], ["O", 0.7131, 0.2756, 0.9743], ["Be", 0.1644, 0.2376, 0.8422], ["Be", 0.4741, 0.2428, 0.1258], ["O", 0.2843, 0.2464, 0.7813], ["O", 0.9186, 0.6643, 0.1694], ["O", 0.3888, 0.4417, 0.8427], ["Be", 0.794, 0.1308, 0.6375], ["Al", 0.6223, 0.3238, 0.6804], ["O", 0.7518, 0.0155, 0.6993], ["O", 0.0479, 0.6548, 0.6354], ["O", 0.6098, 0.0203, 0.517], ["O", 0.0178, 0.4865, 0.019], ["Al", 0.9487, 0.1684, 0.1511], ["Al", 0.2696, 0.4705, 0.7373], ["O", 0.4831, 0.1683, 0.438], ["Al", 0.274, 0.5684, 0.1028], ["O", 0.7039, 0.2247, 0.5944], ["O", 0.762, 0.8124, 0.2848], ["O", 0.4757, 0.2412, 0.9923], ["Be", 0.1249, 0.6399, 0.7541], ["O", 0.7365, 0.6526, 0.8518], ["O", 0.2899, 0.2548, 0.512], ["Be", 0.5319, 0.5846, 0.1549], ["O", 0.2311, 0.6392, 0.3854], ["Al", 0.0374, 0.0587, 0.6671], ["Be", 0.9802, 0.2245, 0.9035], ["O", 0.2699, 0.628, 0.7513], ["Be", 0.421, 0.2357, 0.5463], ["Be", 0.9325, 0.9659, 0.9937], ["O", 0.8853, 0.4433, 0.5963], ["O", 0.6902, 0.6103, 0.6144], ["Be", 0.1405, 0.0311, 0.8734], ["O", 0.3302, 0.8056, 0.2687], ["O", 0.0664, 0.9489, 0.9448], ["Be", 0.6654, 0.7415, 0.5932], ["Be", 0.6089, 0.1987, 0.9285], ["Be", 0.2913, 0.1093, 0.7095], ["O", 0.9308, 0.1572, 0.6061], ["Be", 0.6911, 0.1643, 0.2396], ["O", 0.3885, 0.2733, 0.2265], ["O", 0.1894, 0.0644, 0.6055], ["Al", 0.0246, 0.4967, 0.6284], ["Be", 0.9597, 0.3856, 0.2752], ["O", 0.115, 0.732, 0.8555], ["O", 0.9753, 0.8439, 0.4663], ["O", 0.6891, 0.068, 0.9337], ["O", 0.3019, 0.4685, 0.586], ["O", 0.3801, 0.9394, 0.4892], ["Be", 0.9081, 0.5732, 0.2942], ["O", 0.5509, 0.9312, 0.0732], ["Be", 0.6793, 0.9358, 0.5978], ["Al", 0.4525, 0.5776, 0.9017], ["O", 0.6147, 0.4911, 0.2217], ["Be", 0.0948, 0.8594, 0.4031], ["Be", 0.5412, 0.795, 0.7761], ["Be", 0.045, 0.7108, 0.1808], ["Be", 0.4478, 0.734, 0.2803], ["Be", 0.2627, 0.7172, 0.8686], ["O", 0.0828, 0.8203, 0.2659], ["O", 0.1867, 0.9853, 0.3851], ["Be", 0.2389, 0.9482, 0.5266], ["O", 0.7747, 0.5063, 0.0236], ["O", 0.5286, 0.7727, 0.3963], ["Be", 0.0126, 0.925, 0.1992], ["Be", 0.5085, 0.0259, 0.1603], ["Be", 0.732, 0.4711, 0.1575], ["O", 0.2526, 0.4267, 0.3511], ["Al", 0.4164, 0.2896, 0.8592], ["Be", 0.7622, 0.3127, 0.3999], ["Be", 0.2619, 0.7094, 0.5023], ["O", 0.0231, 0.3022, 0.1741], ["Be", 0.6315, 0.7758, 0.3066], ["O", 0.9231, 0.1268, 0.9926], ["Be", 0.4708, 0.8081, 0.5224], ["O", 0.7524, 0.8276, 0.5397], ["Be", 0.6953, 0.6192, 0.9833], ["Be", 0.8286, 0.7842, 0.151], ["Al", 0.7819, 0.528, 0.517], ["Be", 0.7435, 0.9701, 0.8291], ["Be", 0.7492, 0.7831, 0.9043], ["O", 0.166, 0.6585, 0.1608], ["O", 0.0962, 0.3834, 0.5448], ["O", 0.0282, 0.5063, 0.3225], ["Al", 0.7729, 0.3976, 0.9018], ["O", 0.0691, 0.1383, 0.8052], ["Be", 0.5071, 0.101, 0.7502], ["O", 0.553, 0.2278, 0.7926], ["O", 0.9148, 0.8941, 0.1133], ["O", 0.8608, 0.8835, 0.8839], ["O", 0.4686, 0.5016, 0.4164], ["O", 0.1068, 0.4789, 0.772], ["O", 0.3741, 0.809, 0.8101], ["Be", 0.9087, 0.5319, 0.091], ["Al", 0.3326, 0.9417, 0.3362], ["Be", 0.3561, 0.5315, 0.3427], ["O", 0.4204, 0.1107, 0.6444], ["Be", 0.3697, 0.942, 0.8331], ["Be", 0.2147, 0.7315, 0.2689], ["Be", 0.5889, 0.4711, 0.3569], ["O", 0.2317, 0.4183, 0.1158], ["Al", 0.0119, 0.8467, 0.8388], ["Be", 0.1953, 0.1658, 0.5071], ["O", 0.3934, 0.5817, 0.2121], ["O", 0.8536, 0.463, 0.2146], ["O", 0.701, 0.1979, 0.367], ["Be", 0.154, 0.526, 0.3507], ["O", 0.2602, 0.0199, 0.8177], ["Be", 0.6301, 0.1516, 0.4743], ["O", 0.8454, 0.6274, 0.4115], ["O", 0.5649, 0.1526, 0.1856], ["O", 0.7277, 0.7539, 0.0472], ["O", 0.3786, 0.7145, 0.5686], ["O", 0.5591, 0.7282, 0.1938], ["O", 0.4048, 0.0393, 0.2493], ["Be", 0.6662, 0.5837, 0.7521], ["O", 0.4819, 0.0163, 0.8508], ["O", 0.5575, 0.5807, 0.0131], ["Be", 0.2326, 0.3794, 0.4978], ["O", 0.6938, 0.428, 0.4351], ["Be", 0.6076, 0.809, 0.0942], ["Be", 0.2854, 0.3597, 0.2301], ["O", 0.639, 0.8619, 0.8578], ["O", 0.5645, 0.8274, 0.6388], ["O", 0.0842, 0.1799, 0.4321], ["O", 0.8971, 0.3142, 0.3821], ["O", 0.7949, 0.1536, 0.1584], ["Al", 0.8388, 0.7854, 0.4214], ["Be", 0.4324, 0.4554, 0.5388], ["Be", 0.776, 0.153, 0.0161], ["Be", 0.0284, 0.421, 0.8963]]}, "structure_after_r2scan": {"lattice_angstrom": [[11.332, -0.032, -0.026], [-0.032, 11.216, -0.105], [-0.026, -0.105, 11.188]], "sites_fractional": [["O", 0.4937, 0.3504, 0.6036], ["O", 0.3156, 0.6412, 0.9787], ["Be", 0.5843, 0.9667, 0.9352], ["O", 0.6876, 0.4328, 0.7767], ["O", 0.1771, 0.8227, 0.5213], ["O", 0.9134, 0.3385, 0.8585], ["Al", 0.9855, 0.2712, 0.4989], ["Be", 0.1048, 0.0817, 0.3335], ["Be", 0.0469, 0.7951, 0.5854], ["Be", 0.4757, 0.045, 0.5201], ["Be", 0.0972, 0.3759, 0.076], ["O", 0.4873, 0.685, 0.7893], ["O", 0.0376, 0.056, 0.2197], ["O", 0.1055, 0.2955, 0.9464], ["Be", 0.3616, 0.7213, 0.7219], ["Be", 0.4511, 0.1673, 0.3009], ["O", 0.0273, 0.9014, 0.6925], ["O", 0.7122, 0.2764, 0.9789], ["Be", 0.1669, 0.2391, 0.8414], ["Be", 0.4739, 0.2433, 0.1249], ["O", 0.2813, 0.271, 0.7747], ["O", 0.9194, 0.663, 0.1702], ["O", 0.3967, 0.4529, 0.8414], ["Be", 0.7969, 0.1303, 0.634], ["Al", 0.6234, 0.3208, 0.6802], ["O", 0.7571, 0.0161, 0.6974], ["O", 0.0508, 0.6537, 0.6331], ["O", 0.6099, 0.0202, 0.5175], ["O", 0.0175, 0.4837, 0.0201], ["Al", 0.9501, 0.1661, 0.1502], ["Al", 0.2688, 0.4665, 0.7394], ["O", 0.4852, 0.1686, 0.4385], ["Al", 0.274, 0.5644, 0.1055], ["O", 0.7062, 0.2237, 0.5929], ["O", 0.7605, 0.8119, 0.284], ["O", 0.4736, 0.2456, 0.9904], ["Be", 0.1185, 0.633, 0.7587], ["O", 0.7413, 0.6526, 0.8492], ["O", 0.2906, 0.2529, 0.5094], ["Be", 0.533, 0.5832, 0.1533], ["O", 0.2346, 0.6376, 0.3903], ["Al", 0.0373, 0.0561, 0.6642], ["Be", 0.9812, 0.2212, 0.9013], ["O", 0.2601, 0.6252, 0.7586], ["Be", 0.4209, 0.2364, 0.5465], ["Be", 0.9356, 0.9661, 0.9934], ["O", 0.8816, 0.452, 0.6006], ["O", 0.6909, 0.6092, 0.6134], ["Be", 0.1401, 0.039, 0.875], ["O", 0.3316, 0.8022, 0.2675], ["O", 0.0703, 0.9511, 0.9434], ["Be", 0.6666, 0.7401, 0.5869], ["Be", 0.6073, 0.2004, 0.93], ["Be", 0.2905, 0.1212, 0.7075], ["O", 0.9328, 0.1529, 0.599], ["Be", 0.6916, 0.1633, 0.2359], ["O", 0.3888, 0.2707, 0.2275], ["O", 0.19, 0.0654, 0.6061], ["Al", 0.0239, 0.4954, 0.6259], ["Be", 0.9588, 0.3848, 0.2755], ["O", 0.0947, 0.7189, 0.8659], ["O", 0.9765, 0.8437, 0.4647], ["O", 0.6861, 0.07, 0.9317], ["O", 0.3022, 0.4678, 0.5864], ["O", 0.3817, 0.9402, 0.4888], ["Be", 0.9077, 0.572, 0.2935], ["O", 0.5527, 0.928, 0.0689], ["Be", 0.681, 0.9355, 0.5958], ["Al", 0.446, 0.5936, 0.9047], ["O", 0.6137, 0.4888, 0.2192], ["Be", 0.0955, 0.8598, 0.4027], ["Be", 0.5625, 0.7966, 0.7695], ["Be", 0.0468, 0.7055, 0.1838], ["Be", 0.447, 0.7278, 0.2797], ["Be", 0.2414, 0.7194, 0.8791], ["O", 0.0855, 0.8194, 0.2647], ["O", 0.192, 0.9864, 0.3824], ["Be", 0.2424, 0.9484, 0.5274], ["O", 0.7745, 0.5076, 0.0225], ["O", 0.528, 0.7648, 0.4001], ["Be", 0.0171, 0.9221, 0.1954], ["Be", 0.5112, 0.0243, 0.1568], ["Be", 0.7314, 0.4683, 0.156], ["O", 0.2509, 0.425, 0.3502], ["Al", 0.4185, 0.3001, 0.8574], ["Be", 0.7627, 0.3097, 0.4005], ["Be", 0.2598, 0.7098, 0.51], ["O", 0.0234, 0.3012, 0.1751], ["Be", 0.6304, 0.7741, 0.3089], ["O", 0.9223, 0.1247, 0.9903], ["Be", 0.4696, 0.8049, 0.5265], ["O", 0.7546, 0.8267, 0.5376], ["Be", 0.6953, 0.6191, 0.981], ["Be", 0.8293, 0.784, 0.1507], ["Al", 0.7827, 0.5277, 0.5124], ["Be", 0.7479, 0.972, 0.8275], ["Be", 0.7563, 0.7848, 0.9048], ["O", 0.165, 0.6475, 0.1706], ["O", 0.0945, 0.3802, 0.5428], ["O", 0.0267, 0.5066, 0.325], ["Al", 0.7766, 0.3929, 0.9048], ["O", 0.0665, 0.1398, 0.8016], ["Be", 0.5037, 0.0977, 0.7517], ["O", 0.5526, 0.2268, 0.7933], ["O", 0.9166, 0.892, 0.112], ["O", 0.8643, 0.8858, 0.8837], ["O", 0.4686, 0.4986, 0.4183], ["O", 0.1019, 0.4751, 0.7714], ["O", 0.3119, 0.8254, 0.8188], ["Be", 0.9091, 0.5306, 0.0903], ["Al", 0.336, 0.9398, 0.3346], ["Be", 0.3559, 0.5297, 0.3463], ["O", 0.4184, 0.1142, 0.6454], ["Be", 0.3543, 0.9502, 0.841], ["Be", 0.2179, 0.7266, 0.2738], ["Be", 0.5872, 0.4681, 0.3556], ["O", 0.2331, 0.4135, 0.1147], ["Al", 0.0129, 0.845, 0.839], ["Be", 0.1976, 0.1616, 0.5027], ["O", 0.395, 0.5801, 0.2147], ["O", 0.8526, 0.4602, 0.2134], ["O", 0.7011, 0.194, 0.3653], ["Be", 0.1534, 0.5255, 0.3502], ["O", 0.2646, 0.0539, 0.8314], ["Be", 0.6309, 0.1504, 0.4734], ["O", 0.8429, 0.6275, 0.4084], ["O", 0.5664, 0.1531, 0.1796], ["O", 0.7288, 0.7539, 0.046], ["O", 0.3723, 0.7243, 0.5815], ["O", 0.5591, 0.7283, 0.1939], ["O", 0.4109, 0.0357, 0.2488], ["Be", 0.7051, 0.5708, 0.7456], ["O", 0.4814, 0.0024, 0.8432], ["O", 0.5575, 0.5847, 0.0108], ["Be", 0.2321, 0.3781, 0.4974], ["O", 0.6933, 0.4258, 0.432], ["Be", 0.6084, 0.8062, 0.0932], ["Be", 0.2846, 0.3558, 0.2299], ["O", 0.6506, 0.8635, 0.8548], ["O", 0.5705, 0.8293, 0.6356], ["O", 0.0887, 0.1775, 0.4252], ["O", 0.8967, 0.3124, 0.3826], ["O", 0.797, 0.1517, 0.158], ["Al", 0.8406, 0.786, 0.4187], ["Be", 0.4322, 0.4556, 0.5422], ["Be", 0.7754, 0.1523, 0.0156], ["Be", 0.0283, 0.4187, 0.8949]]}, "run_times": ["r²SCAN and HSE06 on the channel's crystal in our DFT code (8 atoms): 8 s on 16 vCPUs (Intel Xeon).", "melt, quench and vibrations of the glass with PET-MAD, 6 runs (147 atoms): 2,526 to 6,368 s each on 4 vCPUs (AMD EPYC).", "r²SCAN relaxation of the glass in our DFT code, 6 runs (147 atoms): 114 to 233 s each on 16 vCPUs (AMD EPYC).", "levels of the glass in our DFT code, once with HSE06 and twice with dielectric-dependent PBE0, 6 runs (147 atoms): 139 to 283 s each on 16 vCPUs (AMD EPYC, Intel Xeon).", "melt and quench of the insulator on the channel with PET-MAD, 10 runs (306 atoms): 818 to 2,389 s each on 16 vCPUs (AMD EPYC, Intel Xeon).", "r²SCAN relaxation of the stack in our DFT code, 10 runs (402 atoms): 170 to 422 s each on 16 vCPUs (AMD EPYC, Intel Xeon)."]}